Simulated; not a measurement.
{"formula": "AgSCN", "space_group": "C2/c", "property": "surface energy and band edges", "of": {"face": "(0 1 0)", "termination": "S, with C at 1.11 Å beneath it as cut"}, "method": {"name": "r²SCAN on a slab, with HSE06 for the band edges that are marked so", "program": "dft", "known_error": "In our tests on ten faces, ionisation energies were on average 0.4 eV off in HSE06 and 0.8 in r²SCAN, and up to 1.1 and 1.7 too low (MgO), and seven faces' affinities 0.3 and 0.4 eV off on average, and up to 0.9 and 1.2; the surface energy is untested."}, "notes": ["The cut isn't flat, but goes round some atoms.", "The cut breaks 5.6 Ag–S (2.94 Å) bonds per nm², besides 5.6 Ag–S (3.08 Å) contacts, for the two new faces together.", "The slab is bare and stoichiometric. A learned potential (PET-OMat) chose its cut and starting positions, from which r²SCAN relaxed it, with its middle held. A reconstruction may have been missed.", "The remaining notes are on the crystal's structure and ground state.", "r²SCAN puts Cu's and Ag's filled d levels too high, so such a compound's gap is typically 0.6 to 1.1 eV too narrow, and can close."], "values": {"surface_energy_J_per_m2": 0.15, "ionisation_energy_eV": 6.08, "electron_affinity_eV": 3.39, "ionisation_energy_hse06_eV": 6.61, "electron_affinity_hse06_eV": 3.14, "gap_at_face_eV": 2.69, "tensile_surface_stress_averaged_over_directions_N_per_m": 0.2, "outer_atoms_move_out_from_slab_middle_A": {"S": -0.03}}, "structure": {"cell": {"a": 8.723, "b": 8.075, "c": 8.14, "beta": 94.03}, "sites": [["Ag", "8f", 0.0957, 0.1427, 0.0996], ["C", "8f", 0.1425, 0.3934, 0.6106], ["N", "8f", 0.0572, 0.2977, 0.548], ["S", "8f", 0.2392, 0.0311, 0.802]], "relaxed_in": "r²SCAN", "starting_structure": "a measured one from the Crystallography Open Database", "slab": {"atoms": 80, "thickness_A": 20.2, "surface_cell": {"a": 8.14, "b": 8.72, "gamma": 86.0}}}, "ground_state": {"method": "r²SCAN", "program": "dft", "energy_above_hull_meV_per_atom": 268, "magnetic_order": "none"}, "run_times": {"this_property": ["The learned potential PET-OMat, first guess at the structure, which DFT may not use (16 atoms): 11 s on 4 vCPUs (Intel Xeon).", "The learned potential PET-OMat, screening and relaxations of candidate slabs, 3 runs (at most 128 atoms): from 2.7 min (1 face) to 13 min (15 faces) on 16 vCPUs (AMD EPYC), summing to 20 min.", "r²SCAN relaxation in a fixed cell, 8 runs (cell with vacuum): from 20 s (48 atoms, 4 k-points, 5 steps) to 1.7 min (80 atoms, 6 k-points, 15 steps) on 16 vCPUs (AMD EPYC), summing to 7.0 min.", "r²SCAN single point, 11 runs (cell with vacuum): from 13 s (48 atoms, 6 k-points) to 32 s (96 atoms, 6 k-points) on 16 vCPUs, summing to 4.0 min.", "r²SCAN single point, 4 runs: from 10 s (16 atoms, 54 k-points) to 40 s (48 atoms, 4 k-points, cell with vacuum) on 4 vCPUs (AMD EPYC), summing to 79 s.", "r²SCAN single point with band energies, 4 runs (cell with vacuum): from 87 s (80 atoms, 12 k-points, bands at 22 k-points) to 97 s (80 atoms, 9 k-points, bands at 20 k-points) on 16 vCPUs (AMD EPYC), summing to 6.1 min.", "r²SCAN single point with band energies, 2 runs (16 atoms, bands at 1 k-point): 11 s (30 k-points) and 12 s (32 k-points) on 4 vCPUs (AMD EPYC).", "HSE06 single point with band energies (16 atoms, 32 k-points, bands at 2 k-points): 22 s on 16 vCPUs (AMD EPYC).", "HSE06 single point, 2 runs (48 atoms, cell with vacuum): 12 min (4 k-points) and 19 min (6 k-points) on 16 vCPUs (AMD EPYC).", "HSE06 single point, 2 runs (64 atoms, 4 k-points, cell with vacuum): 16 to 18 min each on 32 vCPUs (AMD EPYC).", "Together these used 37 vCPU-hours.", "These runs were for 4 cuts of its faces together."]}}